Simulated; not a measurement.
{"material": "amorphous Hf₀.₆La₀.₄O₁.₈ on Ge", "family": "amorphous insulators on silicon, germanium and other cubic channels", "design": {"channel": "Ge", "host": "Hf", "guest": "La", "share": 0.4, "nitrogen": 0}, "what": "one periodic stack of amorphous Hf₀.₆La₀.₄O₁.₈ and Ge(001), with two interfaces", "formula": "Hf24La16Ge88O88", "method": "A stack is periodic, with two abrupt interfaces on Ge(001), and has no native oxide, interlayer, hydrogen or fixed charge. The insulator has just enough extra anions to take the electrons of the faces' cut bonds. The insulator was melted and quenched between the faces by the learned potential PET-MAD, with every mass set to 25 u, under restraints that keep the channel whole, its back bonds free of anions, the anions apart and the film unpolarised. Then r²SCAN relaxed it for up to about eight steps at one k-point, with the channel's inner planes held, and lined up the two sides by the potentials at their atoms. The insulator's edges are medians over 6 cells of the glass alone, which PET-MAD quenched and r²SCAN relaxed. They are from PBE0 with 1/ε∞ of exact exchange, in one snapshot of PET-MAD's zero-point and 300 K vibrations. The channel's edges are HSE06's at r²SCAN's lattice, with the valence edge raised as spin–orbit coupling raises r²SCAN's. The code is our DFT code, but for the channel's lattice and spin–orbit shift and the glass's ε∞, which are VASP's.", "check_against_measurements": {"summary": "This method failed its check, against internal photoemission from one group on 12 channels and photoemission from seven groups on silicon. Between channels, a change in the insulator's conduction edge over the channel's valence edge was 0.68 eV off (root mean square), where 0.5 was allowed and predicting no change gives 0.70. A change of insulator was 0.69 eV off for electrons, against 0.64, and 0.87 for holes, against 0.92. Without silica, both were about twice as far off as predicting no change. Against internal photoemission, the conduction edges of insulators other than silica lay 0.5 eV too low on silicon, on average, and 0.5 eV too high on germanium. Barriers for holes were 0.7 eV too high on average, and Al₂O₃'s and HfO₂'s on silicon 0.9 to 2.3 eV too high. Nine of the alloy channels weren't compared, SiGe among them. The channel's gap, which the barrier for electrons subtracts, is unchecked, as are the density, the permittivity and the bonds.", "properties": {}}, "caveats": ["The potential feels no long-range field, and it sets where the ions near the interface end up, and so the interface's dipole. Melting eight pairs again in r²SCAN moved their mean barriers by up to 0.7 eV, and the standard errors leave that out.", "A stack has a gap if r²SCAN gives it over 0.3 eV at its one k-point. The others are averaged in, and the mean is unsound if they are the majority.", "By our own rule, a cell is partly crystallised if its cations' strongest Bragg peak is over half a perfect crystal's. Glassy ones have 0.15 to 0.4 of it, and some lie between.", "The hybrid's gaps of these glasses can miss those of real films by about 2 eV either way. Silica's is 9.9 eV against a measured 8.9 (Afanas'ev and Stesmans, 2000)."], "against_photoemission": "This very pair wasn't compared. In the check's Hf₂La₂O₇ on Ge, the insulator's conduction edge over the channel's valence edge is 0.71 eV above one group's measured value, and the barrier for holes is 0.65 eV below what follows from that group's gap of the insulator. This design may miss by another amount.", "this_stack": {"electron_barrier_ev": 2.84, "hole_barrier_ev": 2.378, "r2scan_gap_at_one_k_point_ev": 0.408}, "mean_of_all_stacks": {"electron_barrier_ev": 2.794, "hole_barrier_ev": 2.423, "percent_with_a_gap": 70.0}, "partly_crystallised": false, "strongest_bragg_peak_of_the_cations": 0.281, "mean_atom_of_the_channel_faces": {"bonds_to_insulator_anions": 1.938, "bonds_to_insulator_cations": 0.0, "bonds_along_the_face": 0.125, "share_with_under_four_bonds": 0.062}, "largest_force_left_ev_angstrom": 0.099, "quench_ps": 13.8, "structure_from_learned_potential": {"lattice_angstrom": [[11.361, 0.0, 0.0], [0.0, 11.361, 0.0], [0.0, 0.0, 31.028]], "sites_fractional": [["Ge", 0.0336, 0.0301, 0.4601], ["Ge", 0.2529, 0.2466, 0.4703], ["Ge", 0.9936, 0.4929, 0.4677], ["Ge", 0.2977, 0.8043, 0.4595], ["Ge", 0.5, 0.0094, 0.445], ["Ge", 0.7027, 0.2131, 0.4646], ["Ge", 0.5029, 0.5273, 0.454], ["Ge", 0.7356, 0.7166, 0.4649], ["Ge", 0.129, 0.3723, 0.419], ["Ge", 0.3631, 0.1402, 0.4092], ["Ge", 0.1333, 0.8827, 0.4142], ["Ge", 0.3729, 0.6458, 0.4095], ["Ge", 0.6189, 0.3715, 0.4152], ["Ge", 0.8708, 0.1271, 0.4183], ["Ge", 0.6367, 0.8679, 0.4139], ["Ge", 0.8769, 0.6163, 0.4159], ["Ge", 0.9985, 0.2537, 0.3702], ["Ge", 0.2504, 0.0024, 0.3652], ["Ge", 0.0004, 0.7501, 0.3702], ["Ge", 0.2468, 0.5024, 0.3694], ["Ge", 0.4992, 0.2533, 0.3658], ["Ge", 0.7559, 0.9996, 0.3686], ["Ge", 0.5077, 0.7558, 0.3651], ["Ge", 0.7502, 0.4967, 0.3687], ["Ge", 0.125, 0.125, 0.3204], ["Ge", 0.375, 0.375, 0.3204], ["Ge", 0.125, 0.625, 0.3204], ["Ge", 0.375, 0.875, 0.3204], ["Ge", 0.625, 0.125, 0.3204], ["Ge", 0.875, 0.375, 0.3204], ["Ge", 0.625, 0.625, 0.3204], ["Ge", 0.875, 0.875, 0.3204], ["Ge", 0.0, 0.0, 0.2746], ["Ge", 0.25, 0.25, 0.2746], ["Ge", 0.0, 0.5, 0.2746], ["Ge", 0.25, 0.75, 0.2746], ["Ge", 0.5, 0.0, 0.2746], ["Ge", 0.75, 0.25, 0.2746], ["Ge", 0.5, 0.5, 0.2746], ["Ge", 0.75, 0.75, 0.2746], ["Ge", 0.125, 0.375, 0.2288], ["Ge", 0.375, 0.125, 0.2288], ["Ge", 0.125, 0.875, 0.2288], ["Ge", 0.375, 0.625, 0.2288], ["Ge", 0.625, 0.375, 0.2288], ["Ge", 0.875, 0.125, 0.2288], ["Ge", 0.625, 0.875, 0.2288], ["Ge", 0.875, 0.625, 0.2288], ["Ge", 0.0, 0.25, 0.1831], ["Ge", 0.25, 0.0, 0.1831], ["Ge", 0.0, 0.75, 0.1831], ["Ge", 0.25, 0.5, 0.1831], ["Ge", 0.5, 0.25, 0.1831], ["Ge", 0.75, 0.0, 0.1831], ["Ge", 0.5, 0.75, 0.1831], ["Ge", 0.75, 0.5, 0.1831], ["Ge", 0.125, 0.125, 0.1373], ["Ge", 0.375, 0.375, 0.1373], ["Ge", 0.125, 0.625, 0.1373], ["Ge", 0.375, 0.875, 0.1373], ["Ge", 0.625, 0.125, 0.1373], ["Ge", 0.875, 0.375, 0.1373], ["Ge", 0.625, 0.625, 0.1373], ["Ge", 0.875, 0.875, 0.1373], ["Ge", 0.0077, 0.9904, 0.0904], ["Ge", 0.2469, 0.2567, 0.0872], ["Ge", 0.0045, 0.496, 0.0898], ["Ge", 0.2581, 0.7435, 0.0909], ["Ge", 0.4924, 0.0017, 0.0905], ["Ge", 0.7619, 0.2487, 0.0894], ["Ge", 0.5032, 0.4969, 0.0881], ["Ge", 0.7519, 0.7497, 0.0897], ["Ge", 0.1037, 0.3604, 0.0383], ["Ge", 0.3782, 0.1317, 0.0402], ["Ge", 0.1379, 0.8678, 0.0453], ["Ge", 0.3763, 0.6211, 0.0405], ["Ge", 0.6416, 0.3771, 0.0426], ["Ge", 0.8809, 0.1069, 0.0433], ["Ge", 0.6101, 0.8641, 0.0461], ["Ge", 0.8844, 0.6279, 0.0443], ["Ge", 0.9712, 0.1566, 0.9722], ["Ge", 0.2696, 0.9785, 0.9971], ["Ge", 0.0269, 0.7346, 0.9966], ["Ge", 0.2241, 0.5119, 0.9977], ["Ge", 0.5689, 0.204, 0.0041], ["Ge", 0.6989, 0.024, 0.0072], ["Ge", 0.51, 0.7376, 0.9898], ["Ge", 0.7461, 0.5272, 0.9952], ["Hf", 0.2004, 0.1275, 0.9034], ["Hf", 0.6321, 0.5673, 0.7321], ["O", 0.3908, 0.1466, 0.5724], ["O", 0.0381, 0.9081, 0.6918], ["O", 0.646, 0.4167, 0.7901], ["O", 0.4462, 0.6287, 0.5847], ["O", 0.8554, 0.5161, 0.8454], ["O", 0.9572, 0.1266, 0.7292], ["O", 0.6364, 0.6319, 0.9809], ["O", 0.2118, 0.3773, 0.5718], ["Hf", 0.6852, 0.0101, 0.8259], ["La", 0.9426, 0.3911, 0.909], ["O", 0.3072, 0.0455, 0.8529], ["La", 0.683, 0.669, 0.8932], ["O", 0.1324, 0.1425, 0.4759], ["O", 0.4343, 0.4964, 0.504], ["La", 0.281, 0.601, 0.891], ["O", 0.2323, 0.2806, 0.8699], ["O", 0.0951, 0.52, 0.8639], ["O", 0.5138, 0.7502, 0.9326], ["O", 0.8325, 0.0247, 0.8669], ["Hf", 0.48, 0.4757, 0.8143], ["O", 0.7878, 0.2899, 0.8762], ["O", 0.2893, 0.5025, 0.8094], ["O", 0.6074, 0.9883, 0.6306], ["O", 0.2793, 0.5226, 0.7089], ["O", 0.3845, 0.8881, 0.9773], ["La", 0.9429, 0.49, 0.7027], ["O", 0.9905, 0.2996, 0.8293], ["O", 0.3261, 0.959, 0.7779], ["O", 0.7878, 0.0265, 0.5695], ["Hf", 0.8248, 0.3543, 0.5615], ["O", 0.5919, 0.1016, 0.4798], ["O", 0.5484, 0.0492, 0.7862], ["O", 0.226, 0.2331, 0.7805], ["O", 0.6182, 0.748, 0.7419], ["O", 0.3606, 0.1316, 0.9293], ["Hf", 0.8124, 0.3563, 0.8133], ["O", 0.2601, 0.7544, 0.783], ["O", 0.8484, 0.2497, 0.9577], ["O", 0.6811, 0.1542, 0.7128], ["La", 0.9196, 0.6315, 0.5596], ["O", 0.4057, 0.9132, 0.475], ["O", 0.1814, 0.7249, 0.7024], ["O", 0.4669, 0.281, 0.8133], ["O", 0.8039, 0.7443, 0.5133], ["La", 0.243, 0.5884, 0.5485], ["O", 0.6023, 0.2368, 0.9492], ["O", 0.0922, 0.0905, 0.6112], ["Hf", 0.0744, 0.7778, 0.6445], ["O", 0.7544, 0.8724, 0.6863], ["O", 0.2273, 0.8575, 0.6275], ["O", 0.7347, 0.1907, 0.8014], ["Hf", 0.961, 0.0353, 0.5678], ["O", 0.9423, 0.8738, 0.6058], ["O", 0.6033, 0.106, 0.8769], ["O", 0.077, 0.2284, 0.9383], ["O", 0.0929, 0.7799, 0.8654], ["La", 0.4602, 0.2774, 0.8965], ["Hf", 0.9828, 0.6458, 0.8407], ["Hf", 0.3634, 0.1262, 0.7937], ["O", 0.8048, 0.9486, 0.7828], ["O", 0.4348, 0.1729, 0.7358], ["Hf", 0.9605, 0.8991, 0.8976], ["O", 0.8883, 0.4368, 0.5041], ["O", 0.6062, 0.866, 0.8515], ["O", 0.4961, 0.2319, 0.6416], ["Hf", 0.5934, 0.2414, 0.7612], ["O", 0.0068, 0.2754, 0.6657], ["O", 0.7181, 0.2844, 0.607], ["La", 0.3227, 0.3231, 0.7046], ["O", 0.2416, 0.2468, 0.6402], ["O", 0.5496, 0.3718, 0.716], ["O", 0.4027, 0.437, 0.6442], ["O", 0.1271, 0.6266, 0.9737], ["O", 0.6832, 0.9985, 0.9509], ["O", 0.8639, 0.7655, 0.8681], ["O", 0.9507, 0.6754, 0.6738], ["Hf", 0.5586, 0.5395, 0.5511], ["Hf", 0.7529, 0.1398, 0.914], ["O", 0.9626, 0.4282, 0.5952], ["O", 0.4397, 0.4731, 0.8773], ["La", 0.5767, 0.9575, 0.7097], ["Hf", 0.1984, 0.6003, 0.7578], ["Hf", 0.0506, 0.0813, 0.6778], ["O", 0.7317, 0.5161, 0.5671], ["O", 0.2658, 0.746, 0.5086], ["Hf", 0.7811, 0.9492, 0.6311], ["O", 0.0257, 0.6686, 0.7804], ["O", 0.4687, 0.5797, 0.7613], ["Hf", 0.2105, 0.8922, 0.8314], ["O", 0.2939, 0.4753, 0.9496], ["O", 0.9571, 0.2168, 0.5624], ["La", 0.3916, 0.6412, 0.6629], ["O", 0.7655, 0.3897, 0.6776], ["O", 0.173, 0.0075, 0.9538], ["O", 0.0673, 0.5856, 0.5046], ["O", 0.8604, 0.3315, 0.7508], ["La", 0.9639, 0.0844, 0.8004], ["O", 0.5702, 0.6204, 0.8362], ["O", 0.8046, 0.5161, 0.9425], ["O", 0.099, 0.9328, 0.7795], ["La", 0.602, 0.1408, 0.574], ["Hf", 0.0779, 0.2898, 0.6049], ["La", 0.3237, 0.0241, 0.6315], ["Hf", 0.1552, 0.3645, 0.8175], ["La", 0.8726, 0.7904, 0.7373], ["O", 0.8689, 0.0857, 0.6519], ["Hf", 0.8317, 0.2304, 0.6966], ["O", 0.8037, 0.5898, 0.7413], ["O", 0.724, 0.2563, 0.5181], ["O", 0.6154, 0.6157, 0.4833], ["La", 0.4785, 0.7755, 0.7972], ["O", 0.3444, 0.8039, 0.8628], ["O", 0.3899, 0.8723, 0.6972], ["Hf", 0.2212, 0.8876, 0.7283], ["O", 0.9981, 0.9726, 0.5108], ["O", 0.5238, 0.3843, 0.5754], ["O", 0.9172, 0.0414, 0.9384], ["O", 0.9683, 0.801, 0.9508], ["Hf", 0.365, 0.3088, 0.597], ["O", 0.0982, 0.4511, 0.762], ["O", 0.2167, 0.0542, 0.6978], ["O", 0.5873, 0.5671, 0.67], ["Hf", 0.5943, 0.3789, 0.6505], ["O", 0.0995, 0.659, 0.5961], ["O", 0.086, 0.0088, 0.8673], ["La", 0.4674, 0.9444, 0.9067]]}, "structure_after_r2scan": {"lattice_angstrom": [[11.361, 0.0, 0.0], [0.0, 11.361, 0.0], [0.0, 0.0, 31.028]], "sites_fractional": [["Ge", 0.0279, 0.0286, 0.4605], ["Ge", 0.2476, 0.2409, 0.4754], ["Ge", 0.9809, 0.4861, 0.4702], ["Ge", 0.2908, 0.8009, 0.459], ["Ge", 0.4926, 0.0056, 0.4446], ["Ge", 0.6955, 0.2108, 0.4648], ["Ge", 0.4992, 0.5252, 0.4536], ["Ge", 0.7306, 0.7137, 0.4667], ["Ge", 0.1263, 0.3735, 0.4185], ["Ge", 0.3557, 0.1433, 0.409], ["Ge", 0.129, 0.8833, 0.4144], ["Ge", 0.3702, 0.6438, 0.4096], ["Ge", 0.6147, 0.3695, 0.4156], ["Ge", 0.8673, 0.1276, 0.419], ["Ge", 0.6341, 0.8656, 0.413], ["Ge", 0.8736, 0.6159, 0.4151], ["Ge", 0.9974, 0.2537, 0.3706], ["Ge", 0.2487, 0.0011, 0.3655], ["Ge", 0.0001, 0.7493, 0.37], ["Ge", 0.2451, 0.5006, 0.3691], ["Ge", 0.4971, 0.2505, 0.3657], ["Ge", 0.755, 0.9991, 0.3687], ["Ge", 0.5053, 0.7527, 0.3651], ["Ge", 0.7476, 0.4942, 0.3689], ["Ge", 0.125, 0.125, 0.3204], ["Ge", 0.375, 0.375, 0.3204], ["Ge", 0.125, 0.625, 0.3204], ["Ge", 0.375, 0.875, 0.3204], ["Ge", 0.625, 0.125, 0.3204], ["Ge", 0.875, 0.375, 0.3204], ["Ge", 0.625, 0.625, 0.3204], ["Ge", 0.875, 0.875, 0.3204], ["Ge", 0.0, 0.0, 0.2746], ["Ge", 0.25, 0.25, 0.2746], ["Ge", 0.0, 0.5, 0.2746], ["Ge", 0.25, 0.75, 0.2746], ["Ge", 0.5, 0.0, 0.2746], ["Ge", 0.75, 0.25, 0.2746], ["Ge", 0.5, 0.5, 0.2746], ["Ge", 0.75, 0.75, 0.2746], ["Ge", 0.125, 0.375, 0.2288], ["Ge", 0.375, 0.125, 0.2288], ["Ge", 0.125, 0.875, 0.2288], ["Ge", 0.375, 0.625, 0.2288], ["Ge", 0.625, 0.375, 0.2288], ["Ge", 0.875, 0.125, 0.2288], ["Ge", 0.625, 0.875, 0.2288], ["Ge", 0.875, 0.625, 0.2288], ["Ge", 0.0, 0.25, 0.1831], ["Ge", 0.25, 0.0, 0.1831], ["Ge", 0.0, 0.75, 0.1831], ["Ge", 0.25, 0.5, 0.1831], ["Ge", 0.5, 0.25, 0.1831], ["Ge", 0.75, 0.0, 0.1831], ["Ge", 0.5, 0.75, 0.1831], ["Ge", 0.75, 0.5, 0.1831], ["Ge", 0.125, 0.125, 0.1373], ["Ge", 0.375, 0.375, 0.1373], ["Ge", 0.125, 0.625, 0.1373], ["Ge", 0.375, 0.875, 0.1373], ["Ge", 0.625, 0.125, 0.1373], ["Ge", 0.875, 0.375, 0.1373], ["Ge", 0.625, 0.625, 0.1373], ["Ge", 0.875, 0.875, 0.1373], ["Ge", 0.0053, 0.9926, 0.0909], ["Ge", 0.2536, 0.2475, 0.0885], ["Ge", 0.9978, 0.501, 0.0905], ["Ge", 0.253, 0.7453, 0.092], ["Ge", 0.4911, 0.0021, 0.091], ["Ge", 0.7606, 0.249, 0.0903], ["Ge", 0.5018, 0.4958, 0.0889], ["Ge", 0.751, 0.7496, 0.0906], ["Ge", 0.1301, 0.3819, 0.046], ["Ge", 0.3776, 0.1263, 0.0382], ["Ge", 0.1328, 0.8686, 0.0458], ["Ge", 0.3746, 0.6249, 0.0437], ["Ge", 0.6383, 0.3748, 0.0439], ["Ge", 0.8784, 0.1089, 0.0439], ["Ge", 0.6108, 0.8662, 0.0482], ["Ge", 0.8772, 0.6284, 0.0431], ["Ge", 0.9611, 0.1565, 0.972], ["Ge", 0.2662, 0.9725, 0.9972], ["Ge", 0.0209, 0.7367, 0.9978], ["Ge", 0.226, 0.5226, 0.9962], ["Ge", 0.5645, 0.2057, 0.0051], ["Ge", 0.6942, 0.0284, 0.0092], ["Ge", 0.5057, 0.7465, 0.9929], ["Ge", 0.7312, 0.5279, 0.9971], ["Hf", 0.1918, 0.1252, 0.9044], ["Hf", 0.6202, 0.5562, 0.7315], ["O", 0.374, 0.1459, 0.5698], ["O", 0.0232, 0.9031, 0.6915], ["O", 0.6311, 0.4125, 0.7888], ["O", 0.4322, 0.6233, 0.5841], ["O", 0.8372, 0.515, 0.8461], ["O", 0.9463, 0.1215, 0.7285], ["O", 0.6049, 0.6172, 0.0014], ["O", 0.1978, 0.3754, 0.5714], ["Hf", 0.6731, 0.0057, 0.8253], ["La", 0.92, 0.3931, 0.9084], ["O", 0.2988, 0.0414, 0.8544], ["La", 0.671, 0.6676, 0.8853], ["O", 0.1303, 0.1354, 0.4783], ["O", 0.4275, 0.4917, 0.5028], ["La", 0.2689, 0.5973, 0.8865], ["O", 0.2197, 0.2772, 0.8708], ["O", 0.0785, 0.5145, 0.8645], ["O", 0.5326, 0.7519, 0.9366], ["O", 0.8208, 0.02, 0.8675], ["Hf", 0.4622, 0.4702, 0.8116], ["O", 0.7699, 0.2884, 0.8765], ["O", 0.2731, 0.4961, 0.8095], ["O", 0.5922, 0.9826, 0.6298], ["O", 0.2545, 0.5137, 0.7085], ["O", 0.3828, 0.8791, 0.9788], ["La", 0.931, 0.4804, 0.7025], ["O", 0.9734, 0.2955, 0.8307], ["O", 0.3111, 0.9537, 0.7795], ["O", 0.7726, 0.0207, 0.5691], ["Hf", 0.811, 0.3503, 0.5603], ["O", 0.5845, 0.0976, 0.4782], ["O", 0.536, 0.0422, 0.7856], ["O", 0.2085, 0.2242, 0.7821], ["O", 0.6172, 0.7364, 0.7423], ["O", 0.3512, 0.1307, 0.9305], ["Hf", 0.7973, 0.3508, 0.8124], ["O", 0.2444, 0.7457, 0.7855], ["O", 0.8379, 0.2483, 0.9576], ["O", 0.6677, 0.1481, 0.7127], ["La", 0.9038, 0.6363, 0.5679], ["O", 0.3993, 0.9096, 0.4746], ["O", 0.1582, 0.7175, 0.7051], ["O", 0.4526, 0.2756, 0.8127], ["O", 0.7949, 0.7422, 0.5153], ["La", 0.2291, 0.5871, 0.5495], ["O", 0.5938, 0.2349, 0.9499], ["O", 0.0811, 0.0793, 0.6104], ["Hf", 0.0627, 0.7703, 0.6475], ["O", 0.738, 0.8715, 0.686], ["O", 0.2236, 0.8433, 0.6335], ["O", 0.7194, 0.1864, 0.8022], ["Hf", 0.9457, 0.0296, 0.5676], ["O", 0.9268, 0.8635, 0.6052], ["O", 0.5923, 0.0982, 0.8778], ["O", 0.071, 0.2288, 0.9412], ["O", 0.0814, 0.7741, 0.8659], ["La", 0.4522, 0.2741, 0.8961], ["Hf", 0.9698, 0.6422, 0.841], ["Hf", 0.349, 0.1214, 0.7943], ["O", 0.7932, 0.9431, 0.7833], ["O", 0.4197, 0.1659, 0.7362], ["Hf", 0.9513, 0.8962, 0.8979], ["O", 0.8754, 0.4042, 0.4973], ["O", 0.5939, 0.8598, 0.8499], ["O", 0.4798, 0.2253, 0.6403], ["Hf", 0.5791, 0.235, 0.7607], ["O", 0.9933, 0.2701, 0.6645], ["O", 0.7047, 0.2814, 0.6061], ["La", 0.3079, 0.3152, 0.7037], ["O", 0.2261, 0.24, 0.6385], ["O", 0.5342, 0.3641, 0.7157], ["O", 0.3873, 0.4302, 0.6448], ["O", 0.1205, 0.6276, 0.9752], ["O", 0.6779, 0.0001, 0.9534], ["O", 0.853, 0.7635, 0.8682], ["O", 0.9324, 0.665, 0.6696], ["Hf", 0.5458, 0.5351, 0.551], ["Hf", 0.742, 0.1358, 0.914], ["O", 0.9485, 0.425, 0.5939], ["O", 0.4293, 0.4677, 0.875], ["La", 0.5618, 0.9563, 0.7078], ["Hf", 0.1794, 0.595, 0.7583], ["Hf", 0.0384, 0.0745, 0.6776], ["O", 0.7221, 0.5121, 0.5648], ["O", 0.2512, 0.7438, 0.5075], ["Hf", 0.7668, 0.9417, 0.63], ["O", 0.0087, 0.6629, 0.7808], ["O", 0.4511, 0.5734, 0.757], ["Hf", 0.1998, 0.8878, 0.8326], ["O", 0.2937, 0.4814, 0.9491], ["O", 0.9425, 0.2105, 0.5629], ["La", 0.3756, 0.6351, 0.6661], ["O", 0.7509, 0.3811, 0.6781], ["O", 0.1709, 0.9976, 0.9535], ["O", 0.0421, 0.576, 0.5102], ["O", 0.8465, 0.3217, 0.7508], ["La", 0.9531, 0.078, 0.8], ["O", 0.5489, 0.6176, 0.8317], ["O", 0.7777, 0.5244, 0.9429], ["O", 0.0885, 0.9282, 0.7804], ["La", 0.5875, 0.1367, 0.574], ["Hf", 0.0628, 0.2863, 0.6038], ["La", 0.2996, 0.0221, 0.6262], ["Hf", 0.1384, 0.3578, 0.8181], ["La", 0.8467, 0.7795, 0.7378], ["O", 0.8573, 0.0777, 0.6507], ["Hf", 0.8185, 0.2219, 0.6958], ["O", 0.7923, 0.5765, 0.7416], ["O", 0.7053, 0.252, 0.5188], ["O", 0.6094, 0.6145, 0.4829], ["La", 0.4632, 0.7733, 0.7917], ["O", 0.333, 0.798, 0.8649], ["O", 0.3825, 0.8432, 0.7074], ["Hf", 0.2089, 0.881, 0.729], ["O", 0.9856, 0.9707, 0.5105], ["O", 0.5109, 0.3821, 0.5763], ["O", 0.9112, 0.0397, 0.9388], ["O", 0.9605, 0.7998, 0.9518], ["Hf", 0.3506, 0.3067, 0.5967], ["O", 0.0802, 0.4448, 0.7638], ["O", 0.2066, 0.0449, 0.6965], ["O", 0.5764, 0.5583, 0.6691], ["Hf", 0.58, 0.3732, 0.6501], ["O", 0.0919, 0.6565, 0.5975], ["O", 0.0768, 0.0047, 0.8682], ["La", 0.4589, 0.9377, 0.9058]]}, "definitions": "The barrier for holes is the channel's valence edge less the insulator's, and that for electrons is the insulator's conduction edge less the channel's. By our own rule, the glass's valence edge passes over one filled level for every 20 anions, which in oxides usually puts it 0.2 to 0.7 eV under the highest, and with nitrogen can put it further. Its conduction edge passes over up to as many empty levels that are spread over fewer than ten atoms.", "run_times": ["r²SCAN and HSE06 on the channel's crystal in our DFT code (8 atoms): 44 s on 16 vCPUs (Intel Xeon).", "melt, quench and vibrations of the glass with PET-MAD, 6 runs (98 atoms): 1,473 to 1,861 s each on 4 vCPUs (AMD EPYC).", "r²SCAN relaxation of the glass in our DFT code, 6 runs (98 atoms): 194 to 507 s each on 16 vCPUs (AMD EPYC, Intel Xeon).", "levels of the glass in our DFT code, once with HSE06 and twice with dielectric-dependent PBE0, 6 runs (98 atoms): 481 to 1,260 s each on 16 vCPUs (AMD EPYC, Intel Xeon).", "melt and quench of the insulator on the channel with PET-MAD, 10 runs (216 atoms): 519 to 1,538 s each on 16 vCPUs (AMD EPYC, Intel Xeon).", "r²SCAN relaxation of the stack in our DFT code, 10 runs (216 atoms): 278 to 706 s each on 16 vCPUs (AMD EPYC, Intel Xeon)."]}